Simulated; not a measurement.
{"formula": "SrFeIrP2", "space_group": "I-4m2", "property": "electric field gradients and quadrupole couplings", "method": {"name": "r²SCAN", "program": "dft", "known_error": "These runs use the DFT code's usual PAW data, as the ground state did."}, "notes": ["The gradients are for atoms at rest. Vzz is the tensor's principal value of largest size. A coupling is the size of eQVzz/h, for the isotope's tabulated quadrupole moment Q (Stone, IAEA, INDC(NDS)-0833, 2021).", "Spin–orbit coupling is left out, which can move the gradients at and beside Ir. In our tests it moved some heavy elements' by next to nothing, and Bi's in Bi₂Se₃ by over half.", "The gradients are those of the magnetic state, whose order, uneven filling of the orbitals or slight distortion can give a site a gradient or an asymmetry that the structure's symmetry forbids. Where it makes a site's atoms differ, the largest is given. An NQR line leaves out the hyperfine field of that order, which would split it.", "The remaining notes are on the crystal's structure and ground state.", "r²SCAN puts the magnetic metals Cr, Fe and Co too low in energy beside many of their compounds, so one that has been made can seem unstable, most of all where that element is among its competing phases.", "r²SCAN can give a metal moments that are too large, or that the real one lacks, and can choose the wrong order."], "caution": "Some of these results are doubtful; see the notes after them.", "values": {"sites": {"Sr": {"Vzz_1e21_V_per_m2": -2.63, "asymmetry": 0.13, "isotope": "87Sr", "quadrupole_coupling_size_MHz": 19.4, "highest_NQR_line_MHz": 3.23}, "Fe": {"Vzz_1e21_V_per_m2": 3.21, "asymmetry": 0.57}, "Ir": {"Vzz_1e21_V_per_m2": 16.0, "asymmetry": 0.05, "Vzz_axis": "along c", "isotope": "191Ir", "quadrupole_coupling_size_MHz": 316, "highest_NQR_line_MHz": 158}, "P": {"Vzz_1e21_V_per_m2": 1.85, "asymmetry": 0.66}}}, "structure": {"cell": {"a": 3.95, "c": 11.642}, "sites": [["Sr", "2a", 0, 0, 0], ["Fe", "2c", 0, 0.5, 0.25], ["Ir", "2d", 0, 0.5, 0.75], ["P", "4e", 0, 0, 0.3527]], "relaxed_in": "r²SCAN", "starting_structure": "a calculated one from the Alexandria database"}, "ground_state": {"method": "r²SCAN", "program": "dft", "energy_above_hull_meV_per_atom": 74, "magnetic_order": "antiferromagnetic"}, "notes_on_the_results": {"notes": ["By Löwdin's projections in the DFT code, Ir's d orbitals hold 8.10 electrons, and dxy + dx²−y² − (dxz + dyz)/2 − dz² is −0.09, with z along the axis of Vzz. These counts move charge from anions to cations, so they compare only between sites with like neighbours, and to about 0.03 electron. A positive imbalance makes Vzz more positive, but uneven p orbitals, which aren't counted, often outweigh it.", "The gradient at Ir is less sure than the known error says.", "At Sr, Fe and P, a coarser mesh of k-points may change the gradient by up to a quarter, or by 0.04 × 10²¹ V/m² where it is small.", "The remaining notes are on the crystal's structure and ground state.", "In its magnetic order, a distortion strains the crystal by up to 0.5%, which is averaged out in the structure that is given."]}, "run_times": {"this_property": ["r²SCAN single point with electric field gradients (10 atoms, 2,200 k-points, spin-polarised): 85 s on 16 vCPUs (Intel Xeon).", "r²SCAN single point with electric field gradients on a coarser k-mesh as a check (10 atoms, 1,024 k-points, spin-polarised): 49 s on 16 vCPUs (Intel Xeon).", "r²SCAN single point (10 atoms, 504 k-points, spin-polarised): 72 s on 16 vCPUs (AMD EPYC).", "Together these used 55 vCPU-minutes."]}}